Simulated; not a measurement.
{"formula": "SrSc2(SeO3)4", "space_group": "P-1", "property": "dielectric response", "method": {"name": "r²SCAN perturbation theory, at 0 K", "program": "dft"}, "notes": ["The indices and the reflectance, at normal incidence, hold well below the gap and above the vibrations, and the polarisability is by Clausius and Mossotti's relation. A single permittivity is a mean over directions, and the single index and the reflectance follow from the mean electronic permittivity. The principal indices are listed lowest first, and the birefringence is their spread.", "Tensors have x along a and y in the plane of a and b, and a Born tensor is that of the atom at its site's listed position, with a row for each direction of the field. An element's sites are numbered in the structure's order.", "The listed frequencies are harmonic, at Γ and transverse, with each degenerate set given once. Stability away from Γ wasn't calculated.", "The remaining notes are on the crystal's structure and ground state.", "The gap in r²SCAN is typically 20 to 30% too narrow, by our tests."], "values": {"static_permittivity": null, "electronic_permittivity": 3.37, "ionic_permittivity": null, "refractive_index": 1.84, "principal_refractive_indices": [1.759, 1.85, 1.896], "birefringence": 0.137, "reflectance_below_the_gap": 0.087, "electronic_polarisability_Å3_per_formula_unit": 30.4, "static_permittivity_tensor": null, "electronic_permittivity_tensor": [[3.58, 0.07, 0], [0.07, 3.16, 0.13], [0, 0.13, 3.37]], "born_charges_e": [{"site": "Sr", "mean": 2.6, "tensor": [[2.49, 0.09, 0.18], [-0.06, 2.58, -0.29], [-0.05, 0.03, 2.73]]}, {"site": "Sc1", "mean": 4.37, "tensor": [[4.38, 0.03, -0.07], [0.33, 4.57, 0.99], [0.22, -1.05, 4.16]]}, {"site": "Sc2", "mean": 4.16, "tensor": [[4.74, -0.03, -1.22], [0.35, 3.61, 0.09], [0.5, 0.56, 4.13]]}, {"site": "Se1", "mean": 2.99, "tensor": [[3.24, 0.39, 0.31], [0.59, 2.06, -0.65], [-0.23, -0.23, 3.66]]}, {"site": "Se2", "mean": 2.82, "tensor": [[3.6, 0.14, 0.24], [-0.17, 2.55, 0.92], [0.02, 0.98, 2.32]]}, {"site": "O1", "mean": -2.02, "tensor": [[-0.94, -0.29, 0.19], [-0.1, -2.74, 0.79], [0.06, 1.61, -2.36]]}, {"site": "O2", "mean": -1.86, "tensor": [[-2.04, -0.17, -1.0], [0.11, -1.47, -0.12], [-0.8, -0.59, -2.08]]}, {"site": "O3", "mean": -1.91, "tensor": [[-2.75, 1.15, 0.04], [0.72, -1.4, -0.16], [0.42, -0.27, -1.57]]}, {"site": "O4", "mean": -1.84, "tensor": [[-2.56, -1.11, -0.49], [-0.82, -1.55, -0.33], [-0.79, -0.55, -1.42]]}, {"site": "O5", "mean": -1.94, "tensor": [[-3.07, 0.04, 1.23], [-0.57, -0.96, 0.24], [1.03, 0.03, -1.8]]}, {"site": "O6", "mean": -1.81, "tensor": [[-1.28, -0.19, 0.04], [-0.06, -1.89, -1.09], [-0.04, -0.74, -2.26]]}], "infrared_active_frequencies_cm-1": [24, 64, 85, 95, 99, 130, 134, 157, 163, 198, 201, 218, 242, 264, 279, 298, 309, 345, 361, 408, 432, 447, 477, 524, 661, 700, 712, 724, 832, 855], "permittivity_that_each_adds": null, "other_optical_frequencies_cm-1": [82, 103, 119, 129, 135, 157, 173, 195, 236, 250, 284, 312, 357, 403, 416, 436, 465, 528, 679, 717, 727, 824, 842, 877], "highest_polar_longitudinal_frequency_cm-1": 882}, "structure": {"cell": {"a": 5.323, "b": 7.026, "c": 7.769, "alpha": 85.86, "beta": 89.14, "gamma": 84.6}, "sites": [["Sr", "1a", 0, 0, 0], ["Sc", "1b", 0, 0, 0.5], ["Sc", "1e", 0.5, 0.5, 0], ["Se", "2i", 0.0111, 0.5472, 0.7337], ["Se", "2i", 0.478, 0.1924, 0.6921], ["O", "2i", 0.023, 0.7098, 0.5642], ["O", "2i", 0.1489, 0.6528, 0.8983], ["O", "2i", 0.2365, 0.9385, 0.2835], ["O", "2i", 0.2837, 0.0168, 0.6795], ["O", "2i", 0.3016, 0.4285, 0.2198], ["O", "2i", 0.4161, 0.2388, 0.9029]], "relaxed_in": "r²SCAN", "starting_structure": "a guess, made by putting other elements into another crystal's structure, and relaxing or resizing it with learned potentials"}, "ground_state": {"method": "r²SCAN", "program": "dft", "energy_above_hull_meV_per_atom": 2, "magnetic_order": "none"}, "notes_on_the_results": {"notes": ["The static permittivity is too unsure to count as a result. It rests on a polar vibration so soft, at 24 cm⁻¹, that a small error in the forces would change it by more than a fifth. As calculated, the static permittivity would be principal values of 9.02, 10.9 and 45.9, with a mean of 21.9. The polar vibrations' mean frequency, weighted by what each adds and taken over inverse squares, is only roughly 29 cm⁻¹.", "The lowest optical vibration's kinetic energy is 81% Sr and 11% O, and the highest one's 91% O.", "The structure's symmetry forbids piezoelectricity."], "on_the_method": {"known_error": "In our tests against measurements, in r²SCAN, electronic permittivities under 5, in transition metals' compounds, were typically 10% off (4 crystals)."}}, "run_times": {"this_property": ["r²SCAN DFPT Γ-point phonons, permittivity and Born charges with their ground state (19 atoms, 36 k-points, further k-points of its own for the field's response): 46 s on 16 vCPUs (AMD EPYC)."]}}